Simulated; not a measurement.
{"formula": "PbBrF", "space_group": "P4/nmm", "property": "relaxed structure and ground state", "method": {"name": "PBE+D3", "program": "dft", "in_general": "The crystal is relaxed with density functional theory in a plane-wave PAW code, using PBE+D3, with spin. That is PBE, a GGA functional, with the D3(BJ) correction for dispersion forces. DFT starts from a learned potential's guess (PET-MAD or PET-OMat) where that lies near the starting structure, and from the starting structure too where the guess goes far. A few collinear magnetic orders are tried wherever a moment survives, and the relaxation keeps the starting symmetry unless such an order lowers it. All this is at 0 K, for perfectly ordered crystals, without zero-point energy, spin–orbit coupling or a Hubbard U.", "caveats": ["Spin–orbit coupling, which is left out, may narrow this gap. In our tests on 186 insulators with lead, pooled over methods from PBE and r²SCAN to hybrids and G₀W₀, it took 0.3 eV off the gap in the median, and up to 1.4."]}, "structure": {"origin_choice": 2, "cell": {"a": 4.189, "c": 7.615}, "sites": [["Pb", "2c", 0.25, 0.25, 0.1948], ["Br", "2c", 0.25, 0.25, 0.6463], ["F", "2a", 0.75, 0.25, 0]], "relaxed_in": "PBE+D3", "starting_structure": "a measured one from the Crystallography Open Database", "before_relaxation": {"space_group": "P4/nmm", "origin_choice": 2, "cell": {"a": 4.18, "c": 7.59}, "sites": [["Pb", "2c", 0.25, 0.25, 0.195], ["Br", "2c", 0.25, 0.25, 0.65], ["F", "2a", 0.75, 0.25, 0]]}}, "values": {"volume_Å3_per_atom": 22.27, "density_g_per_cm3": 7.61, "formation_energy_eV_per_atom": -1.692, "band_gap_eV": 2.63, "least_direct_gap_eV": 2.63, "magnetic_order": "none"}, "measured": ["Measured at an unlisted temperature: a = 4.180 Å and c = 7.590 Å (Bannister, Mineralogical Magazine and Journal of the Mineralogical Society, 1935; COD 9011785). Cells that old were often given in kX units, and so may be 0.2% too short. The relaxed volume is 0.8% larger. In the measured cell, the relaxed fractional coordinates put every atom within 0.03 Å of its measured place."], "notes_on_the_results": {"notes": ["Relaxed PbBrF: space group P4/nmm, 6 atoms in the primitive cell, 22.27 Å³ per atom, 7.61 g/cm³", "Neighbours: Pb has 4 F at 2.57 Å and 5 Br (4 at 3.20 and 1 at 3.44 Å). Br has 5 Pb (4 at 3.20 and 1 at 3.44 Å). F has 4 Pb at 2.57 Å.", "Formation energy: −1.692 eV per atom, from fcc Pb (space group Fm-3m), solid Br₂ (space group Cmce) and F₂ molecules.", "Magnetism: no moments survive from a start with parallel spins.", "Band gap (PBE+D3): 2.63 eV, direct, at Z. Spin–orbit coupling, which is left out, may narrow this gap. In our tests on 186 insulators with lead, pooled over methods from PBE and r²SCAN to hybrids and G₀W₀, it took 0.3 eV off the gap in the median, and up to 1.4."]}, "run_times": {"this_calculation": ["PBE+D3 single point (6 atoms, 64 k-points, spin-polarised): 3 s on 4 vCPUs (AMD EPYC).", "PBE+D3 relaxation, 2 runs (6 atoms): 8 s (64 k-points, 7 steps) and 10 s (294 k-points, 5 steps) on 4 vCPUs (AMD EPYC).", "PBE+D3 single point with band energies, 2 runs (6 atoms, 64 k-points): 5 s (bands at 65 k-points) and 5 s (bands at 22 k-points) on 4 vCPUs (AMD EPYC).", "s-dftd3, D3 dispersion energies at several volumes (6 atoms): 1 s on 4 vCPUs (Intel Xeon).", "Together these used 2.1 vCPU-minutes."]}}